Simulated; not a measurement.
{"what": "The passage of one Ni atom through monolayer h-BN with a divacancy.", "series": ["Metals through monolayer h-BN with a divacancy (the metal changes)", "Ni through openings in monolayer h-BN (the opening changes)", "Ni through sheets with a divacancy (the sheet changes)"], "method": "Plane-wave PAW DFT in our DFT code, with a smooth cutoff about 510 eV, Gaussian smearing of 0.01 eV, a dipole correction and a search for lower electronic states at each minimum and top. Structures, and every value that names no other method, are from r²SCAN+rVV10 on Γ alone, at its own lattice constant. The values of HSE06+rVV10, rev-vdW-DF2, RPBE are single points at those structures, and not their own minima or saddles. HSE06's rVV10 has our DFT code's own fitted damping. RPBE has no dispersion. The periodic cell is neutral, with one guest, and the sheet free-standing, with no substrate, metal film or field. Energies are static, with no zero-point or thermal terms, and with collinear spin and no spin–orbit coupling.", "search": "The learned potential PET-MAD-S 1.6 proposed the structures: it dropped the atom on up to ten spots of each face (or of one, where they're alike) and put it at 16 random places in the sheet, all within 2.5 Å of the defect's middle, and relaxed 1 way through, of which 1 had its minima relaxed in DFT. The minima and tops given here were then relaxed in r²SCAN+rVV10, with every atom free and the cell fixed, the tops by a climbing elastic band. The atom was also dropped into the widest channel in r²SCAN+rVV10 itself. The path is the lowest over all those hops, which may be joined through copies by symmetry. Hops that looked far lower than the highest weren't climbed. No path was tried on which the atom stays behind in place of one of the sheet's, so a lower route may exist.", "lab_check": "The barriers are unchecked, as we found no measured one for a metal's passage through a known opening. Against related measurements, mostly on supported sheets or bulk crystals, r²SCAN+rVV10 missed two of our marks. Taking a top under the free atom's energy plus 0.3 eV as passable, it gave 4 of 5 reported outcomes (3 of them inferred with DFT's help), but not the only one that was blocked, Au at bilayer silica. For K on graphene it gave a binding 46% (0.46 eV) stronger, and a height just over 7% lower, than those on graphite, against marks of 25% and 7%. It met our marks on 6 bond lengths in graphene's holes (1.2% off on average; 4 are EXAFS fits of N-doped carbon powders) and on adatoms' sites and magnetism (5 of 6 right, but not Co's site).", "known_errors": "The search can miss a lower path or minimum. A second one, with other random starts and twice the effort, moved 5 of 58 random cases' barriers by over 0.1 eV: one down by 0.4 eV (53%), and four up by 8 to 14%. Another learned potential led DFT to a barrier over 0.1 eV lower in 2 of 27 (by 4 to 5%), and to such a deeper minimum in 1 of 28 (by 7% of its binding). Cells about twice as large moved 10 barriers by 0.05 eV on average (1.5% of their mean, but 45% of the smallest), and their binding energies by up to 7%, though the cases that depend most on the k-mesh weren't among them. In 4 cases VASP, on the same structures, differed by up to 0.02 eV in the barrier (at most 8%) and up to 0.13 eV in the binding energy (29% of that one).", "definitions": "A minimum counts if the guest has pulled none of the sheet's atoms from its place and lies within 3.3 Å of the defect's axis, or else only where no other was found. A landing is the lowest such one that an atom dropped from that side relaxed into, which can lie within the sheet, or at which the proposed paths stopped at over 0.5 Å from the middle on that side, if the way from there has the same top. A barrier is the path's top over that landing, so it leaves out the energy to get away again afterwards. The binding energy is the free atom's and the empty sheet's, less that of the deepest minimum that counts, which needn't lie on the path. A height is over the sheet's middle plane, as that lies about the atom. The solid metal is fcc Ni.", "empty_sheet": {"cell": "B35N35", "unstrained_lattice_constant_A": 2.499, "faces_are_alike": true, "widest_straight_channel_radius_to_the_nuclei_A": 1.9, "buckling_A": 0.02, "cell_moment_muB": {"r²SCAN+rVV10": 0.0, "HSE06+rVV10": 0.0, "rev-vdW-DF2": 0.0, "RPBE": 0.0}, "highest_filled_and_lowest_empty_level_from_the_upper_vacuum_eV": {"r²SCAN+rVV10": [-6.04, -4.43], "HSE06+rVV10": [-6.59, -4.02]}, "about": "This is the lowest form that was found from starts near the plain cut. One whose atoms have hopped to other sites could be lower.", "largest_move_as_the_opening_relaxed_A": 0.24}, "free_atom_moment_muB": {"r²SCAN+rVV10": 2.0, "HSE06+rVV10": 2.0, "rev-vdW-DF2": 2.0, "RPBE": 2.0}, "outcome": "In r²SCAN+rVV10 the opening holds the atom 7.0 eV more tightly than the perfect sheet does, so getting away costs more than passing.", "energies": {"barrier_from_above_eV": {"r²SCAN+rVV10": 0.3, "HSE06+rVV10": 0.24, "rev-vdW-DF2": 0.27, "RPBE": 0.41}, "binding_energy_eV": {"r²SCAN+rVV10": 7.63, "HSE06+rVV10": 7.18, "rev-vdW-DF2": 7.26, "RPBE": 6.46}, "top_over_the_free_atom_eV": {"r²SCAN+rVV10": -7.33, "HSE06+rVV10": -6.93, "rev-vdW-DF2": -6.99, "RPBE": -6.05}, "deepest_minimum_over_the_solid_metal_eV": {"r²SCAN+rVV10": -2.78}, "top_over_the_solid_metal_eV": {"r²SCAN+rVV10": -2.48}, "deepest_minimum_over_an_adatom_on_the_perfect_sheet_eV": {"r²SCAN+rVV10": -6.97, "HSE06+rVV10": -6.95, "rev-vdW-DF2": -6.15, "RPBE": -6.03}, "top_over_an_adatom_on_the_perfect_sheet_eV": {"r²SCAN+rVV10": -6.67, "HSE06+rVV10": -6.7, "rev-vdW-DF2": -5.88, "RPBE": -5.62}}, "agreement": {"barrier_from_above": "The 4 functionals span 0.17 eV (57% of r²SCAN+rVV10's value), and agree on the sign.", "binding_energy": "The 4 functionals span 1.17 eV (15% of r²SCAN+rVV10's value), and agree on the sign.", "top_over_the_free_atom": "The 4 functionals span 1.28 eV (17% of r²SCAN+rVV10's value), and agree on the sign."}, "rates": {"about": "log₁₀ of the passages a second of an atom at the upper landing, by Arrhenius's law with an assumed, and not calculated, attempt frequency of 10¹³ per second. It leaves out getting away on the far side, and the atom's leaving by easier ways.", "at_100_C": {"r²SCAN+rVV10": 8.9, "HSE06+rVV10": 9.8, "rev-vdW-DF2": 9.4, "RPBE": 7.5, "spread_in_decades": 2.3}, "at_400_C": {"r²SCAN+rVV10": 10.8, "HSE06+rVV10": 11.2, "rev-vdW-DF2": 11.0, "RPBE": 9.9, "spread_in_decades": 1.3}}, "landing_from_above": {"height_A": 0.51, "nearest_neighbours_A": {"N": [1.86, 1.86], "B": [2.11, 2.11]}, "guest_hirshfeld_moment_muB": 1.36, "guest_bader_charge_e": 0.68, "largest_move_of_a_sheet_atom_A": 0.3, "cell_moment_muB": {"r²SCAN+rVV10": 2.0, "HSE06+rVV10": 2.0, "rev-vdW-DF2": 2.0, "RPBE": 2.0}, "highest_filled_and_lowest_empty_level_from_the_upper_vacuum_eV": {"r²SCAN+rVV10": [-5.51, -4.28], "HSE06+rVV10": [-6.26, -3.47]}}, "top_of_the_path": {"height_A": 0.0, "nearest_neighbours_A": {"N": [1.79, 1.86], "B": [2.04, 2.12]}, "guest_hirshfeld_moment_muB": 1.29, "guest_bader_charge_e": 0.68, "largest_move_of_a_sheet_atom_A": 0.26, "cell_moment_muB": {"r²SCAN+rVV10": 2.0, "HSE06+rVV10": 2.0, "rev-vdW-DF2": 0.0, "RPBE": 2.0}, "highest_filled_and_lowest_empty_level_from_the_upper_vacuum_eV": {"r²SCAN+rVV10": [-5.53, -4.5], "HSE06+rVV10": [-6.33, -3.91]}, "energy_of_bending_the_sheet_alone_eV": 0.81}, "path": {"about": "From above to below, in r²SCAN+rVV10. Energies count from the landing from above, and the images' include the smearing's entropy.", "steps": [{"minimum_eV": 0.0, "height_A": 0.51, "nearest_neighbours_A": {"N": [1.86, 1.86], "B": [2.11, 2.11]}}, {"hop": "climbed", "top_eV": 0.3, "images_height_A": [0.51, 0.44, -0.0, 0.0, -0.46, -0.51], "images_eV": [0.0, 0.02, 0.3, 0.3, 0.01, 0.0], "images_cell_moment_muB": [2.0, 2.0, 2.0, 2.0, 2.0, 2.0]}, {"minimum_eV": 0.0, "height_A": -0.51, "nearest_neighbours_A": {"N": [1.86, 1.86], "B": [2.11, 2.11]}}], "crosses_this_far_from_the_axis_A": 0.2}, "structures": {"about": "Cartesian positions in Å, from r²SCAN+rVV10, of the guest and of 24 of the sheet's atoms about its way.", "cell": [[14.996, 0.0, 0.0], [-7.498, 12.987, 0.0], [0.0, 0.0, 14.0]], "empty": ["B -1.95 2.53 0.00", "N -0.71 1.88 0.00", "N -1.90 3.98 0.00", "B 1.90 -3.95 0.00", "B 0.79 -1.63 0.00", "N 1.93 -2.51 0.00", "B 1.81 0.13 0.00", "N 3.14 -0.41 0.00", "B 0.60 2.41 0.00", "N 1.81 1.63 0.00", "B -0.63 4.66 0.00", "N 0.61 3.90 0.00", "B 3.19 -1.84 0.00", "B 4.37 0.33 0.00", "B 3.07 2.43 0.00", "N -4.39 -0.34 0.00", "B -4.35 -1.78 0.00", "N -3.07 -2.48 0.00", "B -3.17 0.42 0.00", "N -1.98 -0.32 -0.01", "N -3.20 1.85 0.00", "B -0.57 -3.87 0.00", "B -1.79 -1.72 0.00", "N -0.51 -2.38 0.00"], "landing_from_above": ["Ni -0.16 0.09 0.63", "B -1.84 2.51 0.14", "N -0.57 1.87 0.26", "N -1.86 3.97 0.04", "B 1.86 -3.97 0.01", "B 0.60 -1.81 0.12", "N 1.85 -2.50 0.05", "B 1.87 0.39 0.12", "N 3.09 -0.35 0.05", "B 0.63 2.57 0.10", "N 1.89 1.82 0.06", "B -0.62 4.70 0.00", "N 0.64 4.00 -0.01", "B 3.11 -1.79 0.04", "B 4.37 0.37 0.01", "B 3.14 2.54 -0.01", "N -4.37 -0.37 0.04", "B -4.38 -1.81 -0.01", "N -3.15 -2.56 -0.01", "B -3.09 0.34 0.13", "N -1.90 -0.44 0.25", "N -3.10 1.79 0.12", "B -0.63 -3.99 -0.01", "B -1.91 -1.83 0.10", "N -0.63 -2.54 0.06"], "top_of_the_path": ["Ni -0.20 0.03 0.01", "B -1.84 2.50 0.01", "N -0.58 1.86 0.01", "N -1.87 3.97 0.01", "B 1.87 -3.98 0.01", "B 0.64 -1.83 0.01", "N 1.87 -2.52 0.01", "B 1.88 0.38 0.00", "N 3.11 -0.35 0.00", "B 0.63 2.56 0.00", "N 1.89 1.81 0.00", "B -0.62 4.70 0.00", "N 0.64 4.00 0.00", "B 3.13 -1.80 0.00", "B 4.37 0.37 0.00", "B 3.14 2.54 0.00", "N -4.39 -0.37 0.00", "B -4.39 -1.81 0.00", "N -3.15 -2.55 0.00", "B -3.14 0.35 0.01", "N -1.94 -0.41 0.01", "N -3.12 1.80 0.01", "B -0.62 -3.98 0.00", "B -1.92 -1.83 0.00", "N -0.62 -2.53 0.01"]}, "run_times": ["relaxation with r²SCAN+rVV10 in our DFT code (2 atoms): 4 s on 8 vCPUs (AMD EPYC).", "starting structures, relaxed by the learned potential PET-MAD-S 1.6 (70 atoms): 67 s on 4 vCPUs (AMD EPYC).", "r²SCAN+rVV10 relaxations in our DFT code, with searches for lower electronic states, 22 runs (70 to 71 atoms): 45 to 348 s each on 16 vCPUs (AMD EPYC).", "a search for resting places and paths, by the learned potential PET-MAD-S 1.6 (71 atoms): 158 s on 8 vCPUs (AMD EPYC).", "r²SCAN+rVV10 climbing elastic band in our DFT code, with a search for lower electronic states at its top, 2 runs (71 atoms): 1,368 to 2,559 s each on 16 vCPUs (AMD EPYC).", "single points in our DFT code, with searches for lower electronic states, by r²SCAN+rVV10, rev-vdW-DF2, RPBE, 4 runs (1 to 71 atoms): 96 to 289 s each on 16 vCPUs (AMD EPYC).", "HSE06+rVV10 single point in our DFT code, started from r²SCAN+rVV10's, with searches for lower electronic states, 4 runs (1 to 71 atoms): 25 to 37 s each on one H200.", "single points in our DFT code, with searches for lower electronic states, by r²SCAN+rVV10 (70 atoms): 96 s on 16 vCPUs (AMD EPYC).", "r²SCAN+rVV10 relaxation of the solid metal in our DFT code (1 atoms): 9 s on 8 vCPUs (AMD EPYC)."]}